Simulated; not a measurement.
{"formula": "C19H12INO", "space_group": "P2_1", "property": "refractive index and optical absorption", "method": {"name": "r²SCAN+rVV10 by independent particles, moved to HSE06's gap, without excitons, local fields, phonons or spin–orbit coupling", "program": "dft", "known_error": "In our tests on three crystals of molecules or rare-gas atoms the refractive index was 6 to 9% too high, partly because their relaxed cells are denser than the measured ones."}, "notes": ["If p, d or f levels of I form a band edge, spin–orbit coupling mixes them, which can brighten a weak or forbidden transition, though not one that parity forbids, and can shrink the spread between polarisations.", "The onsets rest on HSE06's gap, which is too narrow in such crystals, and leave out excitons, which lower a real edge and so take back much of that error, or reverse it. In our two tests, that gap lay 0.3 and 0.4 eV above the measured edge of absorption.", "The remaining notes are on the crystal's structure and ground state.", "In a crystal of molecules, the gap in r²SCAN+rVV10 was typically 35 to 45% narrower than by G₀W₀ in our tests."], "caution": "The crystal's structure or ground state is in some doubt; see the notes after the results.", "structure": {"cell": {"a": 7.591, "b": 7.867, "c": 12.563, "beta": 98.53}, "sites": [["C", "2a", -0.0185, 0, 0.2871], ["C", "2a", 0.0928, 0.6698, 0.5653], ["C", "2a", 0.0774, 0.1531, 0.4894], ["C", "2a", 0.1408, 0.5918, 0.6662], ["C", "2a", 0.1564, 0.6129, 0.0476], ["C", "2a", 0.1581, 0.9834, 0.3403], ["C", "2a", 0.1789, 0.723, 0.9661], ["C", "2a", 0.1972, 0.6676, 0.1551], ["C", "2a", 0.2053, 0.0588, 0.4438], ["C", "2a", 0.2425, 0.8898, 0.9879], ["C", "2a", 0.2548, 0.8303, 0.1813], ["C", "2a", 0.2729, 0.0024, 0.9048], ["C", "2a", 0.2788, 0.9456, 0.097], ["C", "2a", 0.2881, 0.8934, 0.2931], ["C", "2a", 0.3332, 0.1648, 0.9276], ["C", "2a", 0.3392, 0.1139, 0.1181], ["C", "2a", 0.3643, 0.2208, 0.0353], ["C", "2a", 0.3805, 0.0323, 0.4974], ["C", "2a", 0.499, 0.9412, 0.4497], ["H", "2a", 0.0567, 0.4374, 0.7898], ["H", "2a", 0.1079, 0.4851, 0.0301], ["H", "2a", 0.1158, 0.21, 0.5682], ["H", "2a", 0.1916, 0.7411, 0.53], ["H", "2a", 0.1475, 0.6827, 0.8829], ["H", "2a", 0.2763, 0.6022, 0.7074], ["H", "2a", 0.249, 0.9576, 0.8222], ["H", "2a", 0.3597, 0.248, 0.863], ["H", "2a", 0.365, 0.1591, 0.2004], ["H", "2a", 0.365, 0.4153, 0.5153], ["H", "2a", 0.4196, 0.0836, 0.5777], ["H", "2a", 0.4108, 0.3493, 0.0531], ["O", "2a", 0.4249, 0.2934, 0.6943], ["N", "2a", 0.4545, 0.8743, 0.3471], ["I", "2a", 0.1675, 0.4939, 0.2784]], "relaxed_in": "r²SCAN+rVV10", "starting_structure": "a measured one from the Crystallography Open Database"}, "values": {"refractive_index_at_long_wavelengths": 1.95, "electronic_permittivity": 3.81, "refractive_index_at_589_nm": 2.06, "refractive_index_at_589_nm_by_polarisation": {"at 34° from c": 2.03, "along b": 2.06, "at 25° from a": 2.09}, "birefringence_at_long_wavelengths": 0.047, "birefringence_at_589_nm": 0.058, "abbe_number": 10, "onset_of_direct_absorption_at_1_per_μm_eV": 3.38, "onset_above_band_gap_eV": 0.0, "onset_of_direct_absorption_at_10_per_μm_eV": 3.42, "direct_absorption_at_589_nm_per_μm": 0, "efficiency_of_an_ideal_solar_cell_0.5_μm_thick_by_direct_absorption_percent": 1.8}, "ground_state": {"method": "r²SCAN+rVV10", "program": "dft", "energy_above_hull_meV_per_atom": 281, "magnetic_order": "none"}, "notes_on_the_results": {"notes": ["Every transition is moved up by 0.66 eV, which makes the least direct gap 3.38 eV, as in HSE06. That is also its band gap.", "The transition across r²SCAN+rVV10's least direct gap, at Γ, is weak: its Kane energy 2|p|²/m is 0.22 eV, as a mean over polarisations. The first transition at that point whose mean Kane energy is 1 eV or more lies 0.69 eV higher. But absorption is strong just above that gap, so the transition across the least direct gap doesn't describe the edge.", "Some polarisation reaches 1 per μm at 3.38 eV, and at 3.49 eV all of them do, a spread of 0.11 eV. The first polarisation lies at 25° from a and the last along b, 90° apart.", "Up to 10 eV, the mean ε₂, smoothed by 0.1 eV, has 6 peaks, of which the lowest in energy and the most prominent are 3.0 at 3.6 eV, 6.2 at 4.4 eV, 4.6 at 5.1 eV and 2.5 at 7.6 eV.", "The remaining notes are on the crystal's structure and ground state.", "Its volume ends 5% smaller and its cell's a ends 8% shorter than in the measured structure from which it began. The calculation leaves out thermal and zero-point expansion."]}, "run_times": {"this_property": ["HSE06 single point with band energies (68 atoms, 12 k-points, bands at 6 k-points): 78 s on 32 vCPUs (Intel Xeon).", "r²SCAN+rVV10 single point with independent-particle optics (68 atoms, 24 k-points, 12-point k-mesh for the optics, 289 bands, k·p interpolation between the k-points): 1.7 min on 16 vCPUs (Intel Xeon).", "r²SCAN+rVV10 single point with independent-particle optics (68 atoms, 24 k-points, 1 k-point for the optics, 98 empty bands): 68 s on 16 vCPUs (Intel Xeon).", "Together these used 87 vCPU-minutes."]}}